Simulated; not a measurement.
{"formula": "MnAu2Zn6", "space_group": "C2/m", "property": "orbital make-up of the electronic states", "method": {"name": "r²SCAN, with Löwdin's projections of the states", "program": "our DFT code", "known_error": "In our tests on 61 crystals, our DFT code and VASP agreed within 0.05 eV on a centre and 1 point on a share nine times in ten, but another choice of orbitals often changes a share by 10 to 60% of itself, and typically moves a centre by 0.1 eV, or by 0.3 for an early metal's d and 0.7 for a metal's p."}, "notes": ["Our DFT code projects the states on free atoms' orbitals, made orthogonal by Löwdin's method, and our own script averages over energy, so counts and shares are approximate.", "A shell's centre is the mean energy of the middle 80% of its filled states, over all its element's atoms, and its marks are the means around their 10% and 90% points. Its count includes its share of the bonds, so a formally empty shell has one too.", "In our tests against measurement (in arXiv:1505.05245 and arXiv:2007.11150), r²SCAN put the d states of Zn and Cd 1.6 to 3.2 eV too high.", "Energies are from the Fermi level, and states are counted down to −12 eV, or −17 for Zn 3d. A shell may have gaps between its marks, so its centre is a mean and needn't be a level. Weight in a distant band can pull a mark far out, and the centre too.", "Densities of states are of both spins, and are converged to about 5%, except beside narrow peaks and in dips. Those at the Fermi level are averaged over about 0.1 eV, so beside a steep edge they take in its tail.", "These states are calculated without spin–orbit coupling, which would split Au 5d.", "The remaining notes are on the crystal's structure and ground state.", "r²SCAN can give a metal moments that are too large, or that the real one lacks, and can choose the wrong order."], "caution": "Some of these results are doubtful; see the notes after them.", "values": {"filled_shells": {"Mn 3d": {"electrons_per_atom": 5.7, "centre_eV": -3.36, "lower_mark_eV": -5.5, "upper_mark_eV": -1.5}, "Au 5d": {"electrons_per_atom": 9.7, "centre_eV": -5.43, "lower_mark_eV": -7.2, "upper_mark_eV": -3.9}, "Zn 3d": {"electrons_per_atom": 10.0, "centre_eV": -7.91, "lower_mark_eV": -8.5, "upper_mark_eV": -7.2}}, "states_at_the_fermi_level_per_eV_per_atom": 0.3, "mean_states_per_eV_per_atom_in_ranges_from_the_fermi_level": {"−1.5 to 0 eV": 0.3, "−0.3 to 0 eV": 0.31, "0 to 0.3 eV": 0.31, "0 to 1.5 eV": 0.35}, "shares_at_the_fermi_level_percent": {"Mn 3d": 19, "Au 5d": 5, "Zn 3d": 2, "the rest": 74}, "states_at_the_fermi_level_per_eV_per_atom_of_its_element": {"Mn 3d": 0.52, "Au 5d": 0.072, "Zn 3d": 0.007}}, "structure": {"cell": {"a": 11.748, "b": 3.862, "c": 6.344, "beta": 110.81}, "sites": [["Mn", "2a", 0, 0, 0], ["Au", "4i", 0.4399, 0, 0.6754], ["Zn", "4i", 0.1089, 0, 0.6666], ["Zn", "4i", 0.2248, 0, 0.3338], ["Zn", "4i", 0.3283, 0, 1.0022]], "relaxed_in": "r²SCAN", "starting_structure": "a calculated one from the Alexandria database"}, "ground_state": {"method": "r²SCAN", "program": "our DFT code", "energy_above_hull_meV_per_atom": 52, "magnetic_order": "antiferromagnetic"}, "notes_on_the_results": {"notes": ["Within 1.5 eV of the Fermi level the density of states, per eV and atom and averaged over about 0.1 eV, is highest (0.54) at the upper end of that range. Within 1.5 eV of the Fermi level it is lowest (0.28) at −0.90 eV.", "The rest of the states lies in shells that aren't named, such as most elements' outer s, or in no orbital, as between the atoms. At the Fermi level it is so large that the named shells are a poor description. Most metals' empty p shells aren't projected on, so their neighbours' counts and shares take in part of that weight."]}, "run_times": {"this_property": ["Our DFT code, r²SCAN single point with density of states (18 atoms, 10×10×10 k-mesh, 18×18×18 k-mesh for the density of states, spin-polarised): 5.3 min on 16 vCPUs (AMD EPYC)."]}}